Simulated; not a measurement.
{"formula": "Ba2CrPuO6", "space_group": "Fm-3m", "property": "electric field gradients and quadrupole couplings", "method": {"name": "r²SCAN+U (U = 1 eV on Cr and 1 eV on Pu)", "program": "dft", "known_error": "In our tests on 74 crystals, none a known magnet or with a U, 83 quadrupole couplings lay typically 10% from the measured ones, but small ones can be far off, and in four salts with nearly degenerate d orbitals Fe's Mössbauer splittings were mostly 1.6 to 3 times too large."}, "notes": ["The gradients are for atoms at rest. Vzz is the tensor's principal value of largest size. A coupling is the size of eQVzz/h, for the isotope's tabulated quadrupole moment Q (Stone, IAEA, INDC(NDS)-0833, 2021).", "Spin–orbit coupling is left out, which can move the gradients at and beside Pu. In our tests it moved some heavy elements' by next to nothing, and Bi's in Bi₂Se₃ by over half.", "The gradients are those of the magnetic state, whose order, uneven filling of the orbitals or slight distortion can give a site a gradient or an asymmetry that the structure's symmetry forbids. Where it makes a site's atoms differ, the largest is given. An NQR line leaves out the hyperfine field of that order, which would split it.", "The remaining notes are on the crystal's structure and ground state.", "In our tests on oxides, the gap in r²SCAN with a U missed measured ones by 0.5 eV on average, and was about as often too wide as too narrow.", "r²SCAN+U can choose the wrong magnetic order, or give one to a crystal that really has none."], "caution": "The crystal's structure or ground state is in some doubt; see the notes after the results.", "structure": {"cell": {"a": 8.291}, "sites": [["Ba", "8c", 0.25, 0.25, 0.25], ["Cr", "4a", 0, 0, 0], ["Pu", "4b", 0.5, 0.5, 0.5], ["O", "24e", 0.2429, 0, 0]], "relaxed_in": "r²SCAN+U (U = 1 eV on Cr and 1 eV on Pu)", "starting_structure": "a calculated one from the Open Quantum Materials Database"}, "values": {"sites": {"Ba": {"Vzz_1e21_V_per_m2": -0.121, "asymmetry": 0.0, "isotope": "137Ba", "quadrupole_coupling_size_MHz": 0.693, "highest_NQR_line_MHz": 0.346}, "Cr": {"Vzz_1e21_V_per_m2": -0.021, "asymmetry": 0.0, "isotope": "53Cr", "quadrupole_coupling_size_MHz": 0.078, "highest_NQR_line_MHz": 0.039}, "Pu": {"Vzz_1e21_V_per_m2": null}, "O": {"Vzz_1e21_V_per_m2": 4.7, "asymmetry": 0.08, "Vzz_axis": "along ⟨100⟩ (along its bonds to Cr and Pu)", "isotope": "17O", "quadrupole_coupling_size_MHz": 2.91, "highest_NQR_line_MHz": 0.871}}}, "ground_state": {"method": "r²SCAN+U", "program": "dft", "energy_above_hull_meV_per_atom": 10, "magnetic_order": "ferrimagnetic"}, "notes_on_the_results": {"notes": ["In 10²¹ V/m², Vzz comes out as −4.32 (asymmetry 0.00) at Pu. That isn't given as a value, since the f shell may be partly filled, and this calculation can't be relied on for which of its orbitals are filled.", "Among the atoms of O, Vzz lies along 3 different directions.", "By Löwdin's projections, O's p orbital along the axis of Vzz holds 1.54 electrons, and the two across it 1.67 each on average. These counts move charge from anions to cations, so they compare only between sites with like neighbours, and to about 0.03 electron. In our tests an imbalance of under 0.2 electron followed the gradient poorly.", "The remaining notes are on the crystal's structure and ground state.", "The ground state's moments on plutonium are the spins alone, without the orbital moments that spin–orbit coupling brings. The real moments on plutonium, and their order, may be quite different, or they may vanish.", "An order of the f orbitals shifts atoms by up to 0.02 Å, which is averaged out in the structure that is given.", "The electrons with a U may settle in several states, and this is the lowest that a search found in this cell."]}, "run_times": {"this_property": ["r²SCAN+U single point with electric field gradients (10 atoms, 7×7×7 k-mesh, spin-polarised): 17 s on 16 vCPUs (AMD EPYC).", "r²SCAN+U single point (10 atoms, 7×7×7 k-mesh, spin-polarised): 15 s on 16 vCPUs (AMD EPYC).", "Together these used 8.5 vCPU-minutes."]}}